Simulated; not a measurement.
{"material": "amorphous SiO₂/largely crystalline HfO₂ with an oxide layer of 75% Mo and 25% Ba", "family": "dipole layers between amorphous silica and largely crystalline hafnia", "design": {"dopant": "Mo", "codopant": "Ba", "share": 25}, "added_cations_1e14_per_cm2": {"Ba": 1.81, "Mo": 5.44}, "method": "Learned potentials made this structure. NEP89 quenched the two films, and PET-MAD relaxed them, and then, with every mass set to 25 u, melted the middle of the stack at 5000 K, held it at 3200 K for 4.5 ps, cooled it to 1400 K in 9 ps and then to 100 K, and relaxed it. r²SCAN at 500 eV (PAW, Γ point, dipole correction) then relaxed it for up to 12 steps, towards 0.12 eV/Å. Atoms tagged 0 stayed where the potentials put them, and those tagged 2 moved as one body. The undoped stacks' and crystalline oxides' values were calculated beforehand in the DFT code, with the same PAW files. A threshold shift is the vacuum step of a blank, which is the same stack with a layer of HfO₂, less this stack's.", "check_against_measurements": "This method missed its check: for six elements, differences between mean shifts were 0.32 V off, where 0.25 was allowed and predicting no change gives 0.44. That supports a large change's direction, and not its size. The other quantities are unchecked. No measured shift was compared for Ba. No measured shift was compared for Mo.", "limits": "There is no silicon channel, gate metal or fixed charge, and the layer was put at the interface by hand. The potentials have no explicit long-range electrostatics. PET-MAD's energies favour large dipoles more than r²SCAN's do, so it probably exaggerates differences between layers. The slab's free faces can set its gap. The melt's height is fixed by an assumed volume for each oxide, which the added thickness mostly repeats.", "note": "This is one small glass. Its step scatters from glass to glass by 0.6 to 1.2 V, depending on the layer, so only the mean of many is a prediction. A state's shares are as the DFT code divides it among the atoms, and another division would give other shares.", "zero_of_the_shifts": "The blank only adds HfO₂ to HfO₂, which should shift nothing, yet its vacuum step lies 0.26 ± 0.05 V from that of the stack with no layer, for an unknown cause. So the zero of these shifts is unsure by about that much, and those from the blank were mostly more negative than the measured ones.", "threshold_shift_of_all_cells_V": {"mean": -0.727, "standard_error": 0.089, "cells": 125, "mean_from_the_stack_with_no_layer": -0.458}, "r2SCAN": {"vacuum_step_hafnia_less_silica_eV": -0.407, "slab_gap_eV": 1.956, "highest_filled_state_shares": {"Si": 0.01, "O": 0.95, "Hf": 0.03, "Mo": 0.0, "Ba": 0.0}, "lowest_empty_state_shares": {"Si": 0.02, "O": 0.38, "Hf": 0.0, "Mo": 0.6, "Ba": 0.0}, "threshold_shift_V": -1.505, "largest_force_left_eV_per_angstrom": 0.311, "dopants": {"Ba": {"effective_coordination_number": 7.27, "oxygen_bond_angstrom": 2.739, "share_of_its_oxygens_on_Si": 0.21, "share_of_its_oxygens_on_Hf": 0.5}, "Mo": {"effective_coordination_number": 4.0, "oxygen_bond_angstrom": 1.783, "share_of_its_oxygens_on_Si": 0.33, "share_of_its_oxygens_on_Hf": 0.17}}, "Si_O_Si_bridges": 42, "oxygens_on_one_Si": 12, "O_O_bonds": 0}, "structure_from_the_learned_potentials": {"cell_angstrom": [10.5, 10.5, 31.0], "elements": "Si Si O O O O Si Si O Si Si Si O O Si O O O O O Si Si Si O Si Si O O Si Si O Si O O O O O Si Si O O O O O O O O O O O Si O Si O O O Si O O O Si O O O O O O O O Si Si O O O O O O O O Hf Hf O Hf Hf O O Hf O O Hf Hf O O O Hf O O O O O O O Hf O O Hf Hf Hf Hf O O Hf Hf O O O Hf Hf O O O O O O Hf O O Hf Hf O O O O Hf O O Hf O O O Hf O Hf O O O Mo O Mo O Mo O O O O O Mo O O O O O Mo O O Ba Ba O O O O Mo", "tags": "0101000101110111110101010110000011101111000110111011010110100001100110101222221122222221122112121212111111122221122122211121221212122111112211111111111111111111111111111111", "positions_angstrom": [[0.085, 1.847, 6.526], [1.11, 8.285, 9.61], [5.733, 1.923, 9.188], [2.154, 5.648, 14.148], [9.48, 2.924, 5.894], [9.494, 8.159, 6.465], [8.336, 3.964, 6.521], [2.179, 9.03, 12.335], [6.788, 7.422, 6.236], [3.02, 3.46, 11.497], [6.831, 1.323, 10.192], [4.797, 9.886, 13.528], [6.843, 3.628, 5.947], [2.752, 7.536, 12.542], [6.05, 8.78, 10.875], [2.929, 5.063, 11.709], [0.092, 4.356, 19.798], [8.247, 9.9, 18.348], [8.656, 5.58, 6.417], [9.219, 3.188, 17.715], [0.212, 9.227, 6.817], [10.454, 2.891, 11.705], [4.4, 2.756, 8.793], [9.956, 1.385, 12.062], [8.275, 7.118, 6.897], [8.64, 7.195, 10.041], [1.798, 9.195, 10.768], [4.267, 8.167, 5.454], [3.259, 9.254, 6.204], [3.869, 7.798, 8.573], [1.657, 8.867, 6.093], [5.261, 3.991, 6.208], [6.159, 3.391, 13.784], [8.687, 5.695, 10.688], [6.456, 6.729, 15.228], [4.216, 2.88, 5.582], [5.529, 8.88, 12.44], [4.663, 10.162, 16.662], [8.846, 5.343, 12.252], [3.456, 3.282, 9.967], [1.594, 2.156, 5.976], [10.28, 0.24, 6.33], [2.362, 7.375, 9.0], [4.899, 8.105, 9.876], [3.28, 10.05, 12.918], [8.092, 7.309, 8.518], [8.32, 1.573, 9.602], [8.545, 9.988, 13.772], [6.666, 2.133, 11.582], [3.715, 9.208, 7.775], [5.62, 2.264, 12.821], [7.486, 7.981, 10.878], [5.203, 6.975, 6.133], [7.391, 5.543, 12.893], [8.313, 3.641, 8.102], [6.161, 0.286, 16.971], [7.046, 0.508, 18.355], [0.012, 2.103, 8.127], [10.234, 7.599, 10.186], [4.516, 6.73, 7.573], [3.172, 1.799, 6.253], [5.078, 5.465, 5.508], [3.427, 1.845, 7.864], [9.619, 3.957, 12.611], [10.102, 3.397, 10.22], [3.462, 0.288, 5.697], [4.916, 3.97, 7.82], [4.321, 9.083, 17.836], [6.458, 10.263, 10.366], [9.313, 2.744, 8.995], [3.209, 6.052, 12.939], [0.502, 9.185, 8.435], [7.427, 1.962, 18.906], [4.337, 4.242, 23.733], [1.861, 2.487, 25.491], [4.67, 5.992, 25.545], [9.919, 2.485, 25.545], [1.861, 5.989, 25.492], [5.992, 0.084, 19.574], [9.455, 6.016, 20.214], [3.227, 9.489, 24.018], [7.11, 9.49, 25.489], [5.815, 7.738, 25.119], [0.563, 4.234, 25.12], [4.337, 0.74, 23.734], [1.809, 7.74, 23.532], [0.562, 7.736, 25.119], [2.949, 7.739, 19.958], [0.316, 7.464, 15.472], [0.565, 0.735, 25.121], [8.478, 9.488, 24.018], [2.867, 4.31, 19.963], [0.801, 0.031, 19.447], [9.589, 0.736, 23.733], [4.149, 2.66, 20.168], [7.06, 7.735, 23.532], [0.232, 7.67, 19.739], [1.861, 9.487, 25.491], [0.404, 9.464, 21.669], [7.111, 5.991, 25.492], [8.161, 2.633, 21.842], [2.984, 9.538, 21.784], [6.786, 4.238, 21.464], [9.12, 6.053, 17.834], [5.348, 4.315, 20.049], [1.533, 7.743, 21.434], [1.436, 4.179, 21.36], [3.226, 5.991, 24.018], [5.812, 0.738, 25.12], [4.669, 9.488, 25.545], [7.107, 2.487, 25.49], [4.34, 9.373, 20.13], [9.468, 9.383, 20.07], [9.92, 5.986, 25.543], [1.81, 4.238, 23.535], [5.479, 7.661, 19.911], [8.476, 2.485, 24.019], [8.477, 5.986, 24.018], [4.667, 2.492, 25.546], [8.202, 9.369, 21.852], [2.907, 2.449, 21.82], [5.679, 6.021, 21.821], [9.587, 4.234, 23.734], [5.665, 2.271, 21.441], [3.227, 2.49, 24.018], [7.059, 0.738, 23.534], [8.903, 0.753, 20.494], [5.812, 4.24, 25.121], [9.218, 2.704, 19.873], [7.057, 4.24, 23.535], [8.217, 6.003, 21.903], [1.81, 0.74, 23.533], [9.588, 7.737, 23.731], [6.825, 7.751, 21.486], [4.296, 2.886, 18.076], [2.928, 6.022, 21.913], [7.028, 0.717, 21.406], [2.439, 4.596, 16.8], [4.338, 7.74, 23.731], [9.919, 9.486, 25.544], [1.591, 0.639, 21.319], [0.414, 6.003, 21.674], [4.247, 6.007, 20.363], [5.663, 9.506, 21.703], [4.112, 2.696, 12.381], [4.726, 5.873, 13.398], [10.065, 0.164, 13.494], [4.732, 9.481, 15.129], [8.346, 4.584, 17.114], [3.463, 0.749, 16.784], [0.382, 6.056, 14.52], [0.032, 1.024, 14.859], [0.785, 9.274, 13.137], [1.074, 1.97, 17.498], [9.842, 6.419, 13.027], [4.271, 5.994, 18.154], [6.268, 5.25, 14.36], [4.973, 4.553, 15.688], [1.555, 2.892, 11.892], [8.175, 7.689, 19.931], [10.313, 4.828, 15.539], [7.809, 4.548, 15.345], [4.084, 4.445, 17.239], [8.097, 4.422, 19.952], [5.516, 0.817, 13.512], [6.813, 7.714, 17.635], [1.836, 7.227, 17.671], [6.733, 4.709, 17.699], [1.222, 9.729, 16.99], [3.169, 0.76, 19.685], [0.441, 2.336, 21.169], [1.884, 0.552, 17.879]]}, "structure_after_r2SCAN": {"cell_angstrom": [10.5, 10.5, 31.0], "elements": "Si Si O O O O Si Si O Si Si Si O O Si O O O O O Si Si Si O Si Si O O Si Si O Si O O O O O Si Si O O O O O O O O O O O Si O Si O O O Si O O O Si O O O O O O O O Si Si O O O O O O O O Hf Hf O Hf Hf O O Hf O O Hf Hf O O O Hf O O O O O O O Hf O O Hf Hf Hf Hf O O Hf Hf O O O Hf Hf O O O O O O Hf O O Hf Hf O O O O Hf O O Hf O O O Hf O Hf O O O Mo O Mo O Mo O O O O O Mo O O O O O Mo O O Ba Ba O O O O Mo", "tags": "0101000101110111110101010110000011101111000110111011010110100001100110101222221122222221122112121212111111122221122122211121221212122111112211111111111111111111111111111111", "positions_angstrom": [[0.085, 1.847, 6.526], [1.11, 8.28, 9.617], [5.733, 1.923, 9.188], [2.093, 5.277, 13.941], [9.48, 2.924, 5.894], [9.494, 8.159, 6.465], [8.336, 3.964, 6.521], [2.123, 8.962, 12.403], [6.788, 7.422, 6.236], [3.092, 3.518, 11.453], [6.824, 1.322, 10.206], [4.785, 9.843, 13.579], [6.843, 3.628, 5.947], [2.559, 7.424, 12.684], [6.037, 8.79, 10.881], [3.34, 5.092, 11.709], [0.033, 4.352, 19.926], [8.211, 9.838, 18.424], [8.656, 5.58, 6.417], [9.332, 3.341, 17.8], [0.212, 9.227, 6.817], [10.479, 3.03, 11.703], [4.4, 2.756, 8.793], [10.072, 1.516, 12.104], [8.275, 7.118, 6.897], [8.63, 7.214, 10.044], [1.805, 9.13, 10.816], [4.267, 8.167, 5.454], [3.259, 9.254, 6.204], [3.869, 7.798, 8.573], [1.657, 8.867, 6.093], [5.261, 3.991, 6.208], [5.91, 3.455, 13.718], [8.657, 5.73, 10.713], [6.706, 6.682, 15.304], [4.216, 2.88, 5.582], [5.521, 8.884, 12.443], [4.64, 10.123, 16.722], [8.803, 5.431, 12.289], [3.425, 3.337, 9.902], [1.594, 2.156, 5.976], [10.28, 0.24, 6.33], [2.362, 7.375, 9.0], [4.89, 8.108, 9.878], [3.257, 9.936, 12.986], [8.092, 7.309, 8.518], [8.319, 1.58, 9.622], [8.426, 10.006, 13.458], [6.649, 2.09, 11.619], [3.715, 9.208, 7.775], [5.539, 2.217, 12.808], [7.482, 8.008, 10.875], [5.203, 6.975, 6.133], [7.344, 5.522, 12.921], [8.313, 3.641, 8.102], [6.142, 0.225, 17.026], [7.046, 0.491, 18.395], [0.012, 2.103, 8.127], [10.231, 7.593, 10.173], [4.516, 6.73, 7.573], [3.172, 1.799, 6.253], [5.078, 5.465, 5.508], [3.427, 1.845, 7.864], [9.64, 4.07, 12.631], [10.072, 3.452, 10.207], [3.462, 0.288, 5.697], [4.916, 3.97, 7.82], [4.306, 9.06, 17.913], [6.439, 10.264, 10.345], [9.313, 2.744, 8.995], [3.272, 6.007, 13.022], [0.502, 9.185, 8.435], [7.531, 1.967, 18.762], [4.258, 4.228, 23.838], [1.782, 2.472, 25.596], [4.591, 5.977, 25.65], [9.84, 2.47, 25.65], [1.782, 5.975, 25.596], [5.981, 0.143, 19.636], [9.403, 6.002, 20.363], [3.148, 9.474, 24.123], [7.03, 9.476, 25.594], [5.736, 7.723, 25.224], [0.484, 4.22, 25.225], [4.258, 0.725, 23.839], [1.73, 7.725, 23.637], [0.483, 7.721, 25.224], [2.885, 7.732, 20.04], [0.856, 7.462, 15.238], [0.486, 0.72, 25.225], [8.399, 9.473, 24.122], [2.786, 4.308, 20.064], [0.747, 0.034, 19.527], [9.51, 0.722, 23.838], [4.072, 2.657, 20.241], [6.981, 7.721, 23.637], [0.164, 7.668, 19.885], [1.782, 9.473, 25.596], [0.339, 9.482, 21.764], [7.032, 5.976, 25.597], [8.085, 2.608, 21.939], [2.925, 9.525, 21.864], [6.709, 4.213, 21.562], [9.29, 6.148, 17.828], [5.282, 4.303, 20.124], [1.483, 7.752, 21.541], [1.374, 4.163, 21.477], [3.147, 5.977, 24.123], [5.733, 0.723, 25.225], [4.59, 9.474, 25.649], [7.028, 2.473, 25.594], [4.294, 9.37, 20.193], [9.391, 9.377, 20.168], [9.841, 5.971, 25.647], [1.73, 4.224, 23.64], [5.415, 7.646, 20.006], [8.397, 2.471, 24.124], [8.398, 5.972, 24.122], [4.588, 2.477, 25.651], [8.137, 9.347, 21.947], [2.849, 2.44, 21.907], [5.605, 6.002, 21.909], [9.508, 4.219, 23.839], [5.61, 2.252, 21.484], [3.148, 2.476, 24.122], [6.98, 0.723, 23.638], [8.782, 0.745, 20.563], [5.733, 4.225, 25.226], [9.143, 2.699, 19.95], [6.978, 4.225, 23.64], [8.141, 6.0, 22.015], [1.731, 0.726, 23.638], [9.509, 7.722, 23.835], [6.76, 7.724, 21.584], [4.141, 2.9, 18.138], [2.86, 6.015, 22.008], [6.958, 0.688, 21.531], [2.343, 4.662, 16.729], [4.259, 7.726, 23.836], [9.84, 9.471, 25.649], [1.533, 0.628, 21.416], [0.352, 5.997, 21.801], [4.175, 5.998, 20.459], [5.6, 9.502, 21.764], [4.038, 2.493, 12.239], [4.685, 6.05, 13.725], [9.968, 0.196, 13.444], [4.727, 9.443, 15.18], [8.518, 4.688, 17.082], [3.429, 0.697, 16.839], [0.475, 6.039, 14.391], [-0.289, 0.913, 14.944], [0.726, 9.331, 13.145], [1.06, 1.929, 17.532], [9.792, 6.536, 13.043], [4.168, 5.956, 18.236], [6.324, 5.208, 14.484], [5.037, 4.555, 15.878], [1.565, 3.182, 11.846], [8.111, 7.655, 20.026], [10.158, 5.024, 15.506], [7.716, 4.314, 15.349], [3.956, 4.45, 17.284], [8.038, 4.408, 20.084], [5.462, 0.799, 13.563], [6.737, 7.682, 17.745], [1.641, 7.151, 17.794], [6.953, 4.865, 17.756], [1.169, 9.688, 17.084], [3.125, 0.743, 19.746], [0.376, 2.309, 21.253], [1.849, 0.511, 17.954]]}, "run_times": ["melt and quench of 2 cells with the learned potential PET-MAD, 64 runs (172 atoms): 2,215 to 5,011 s each on 4 vCPUs (AMD EPYC, Intel Xeon).", "r²SCAN relaxation, 128 runs (172 atoms): 112 to 2,247 s each on 16 vCPUs (AMD EPYC, Intel Xeon).", "HSE06 single point, 4 runs (172 atoms): 556 to 752 s each on 16 vCPUs (AMD EPYC, Intel Xeon)."]}